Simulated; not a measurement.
{"formula": "HfNiP", "space_group": "Pnma", "property": "orbital make-up of the electronic states", "method": {"name": "r²SCAN, with Löwdin's projections of the states", "program": "our DFT code", "known_error": "In our tests on 61 crystals, our DFT code and VASP agreed within 0.05 eV on a centre and 1 point on a share nine times in ten, but another choice of orbitals often changes a share by 10 to 60% of itself, and typically moves a centre by 0.1 eV, or by 0.3 for an early metal's d and 0.7 for a metal's p."}, "notes": ["Our DFT code projects the states on free atoms' orbitals, made orthogonal by Löwdin's method, and our own script averages over energy, so counts and shares are approximate.", "A shell's centre is the mean energy of the middle 80% of its filled states, over all its element's atoms, and its marks are the means around their 10% and 90% points. Its count includes its share of the bonds, so a formally empty shell has one too.", "Energies are from the Fermi level, and states are counted down to −12 eV, or −17 for Hf 5d and P 3p. A shell may have gaps between its marks, so its centre is a mean and needn't be a level. Weight in a distant band can pull a mark far out, and the centre too.", "Densities of states are of both spins, and are converged to about 5%, except beside narrow peaks and in dips. Those at the Fermi level are averaged over about 0.1 eV, so beside a steep edge they take in its tail.", "The rest of the states lies in shells that aren't named, such as most elements' outer s, or in no orbital, as between the atoms. Most metals' empty p shells aren't projected on, so their neighbours' counts and shares take in part of that weight.", "These states are calculated without spin–orbit coupling, which would split Hf 5d.", "The remaining notes are on the crystal's structure and ground state.", "A real form can lie above another if it is made at high pressure or temperature. DFT can also misrank two forms, as r²SCAN puts rutile above anatase, and hcp Co above bcc."], "structure": {"cell": {"a": 6.281, "b": 3.686, "c": 7.098}, "sites": [["Hf", "4c", 0.0186, 0.25, 0.1834], ["Ni", "4c", 0.1561, 0.25, 0.568], ["P", "4c", 0.279, 0.25, 0.889]], "relaxed_in": "r²SCAN", "starting_structure": "a calculated one from the Materials Project"}, "values": {"filled_shells": {"Hf 5d": {"electrons_per_atom": 3.4, "centre_eV": -3.45, "lower_mark_eV": null, "upper_mark_eV": -0.5}, "Ni 3d": {"electrons_per_atom": 8.8, "centre_eV": -2.7, "lower_mark_eV": -4.7, "upper_mark_eV": -1.2}, "P 3p": {"electrons_per_atom": 3.8, "centre_eV": -5.43, "lower_mark_eV": -7.4, "upper_mark_eV": -2.4}}, "states_at_the_fermi_level_per_eV_per_atom": 0.44, "mean_states_per_eV_per_atom_in_ranges_from_the_fermi_level": {"−1.5 to 0 eV": 0.55, "−0.3 to 0 eV": 0.54, "0 to 0.3 eV": 0.4, "0 to 1.5 eV": 0.36}, "shares_at_the_fermi_level_percent": {"Hf 5d": 51, "Ni 3d": 33, "P 3p": 8, "the rest": 8}, "states_at_the_fermi_level_per_eV_per_atom_of_its_element": {"Hf 5d": 0.67, "Ni 3d": 0.44, "P 3p": 0.1}}, "ground_state": {"method": "r²SCAN", "program": "our DFT code", "energy_above_hull_meV_per_atom": 47, "magnetic_order": "none"}, "notes_on_the_results": {"notes": ["Part of Hf 5d lies far down, among the s bands, which pull its lower mark down to −9.1 eV, so that isn't given as a value.", "Within 1.5 eV of the Fermi level the density of states, per eV and atom and averaged over about 0.1 eV, is highest (0.92) at −1.25 eV. Within 1.5 eV of the Fermi level it is lowest (0.23) at +0.90 eV.", "The remaining notes are on the crystal's structure and ground state.", "The crystal lies 47 meV per atom above another structure of this formula, one from Alexandria in space group P-6m2."]}, "run_times": {"this_property": ["Our DFT code, r²SCAN single point with density of states (12 atoms, 300 k-points, 1,980-point k-mesh for the density of states): 29 s on 16 vCPUs (AMD EPYC)."]}}